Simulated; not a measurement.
{"formula": "BaCaRh2N2", "space_group": "P-4m2", "property": "plasma frequency and Fermi velocity", "method": {"name": "r²SCAN", "program": "The DFT code and BoltzTraP2 26.3.1", "known_error": "In our tests on 28 metals, its plasma frequencies missed the measured ones by 13% in the median and were mostly too high, most of all in the magnets Fe and FeSn, at 1.7 and 2.6 times the measured."}, "notes": ["BoltzTraP2 interpolated the bands from 192 irreducible k-points. The sums over the Fermi surface are at 300 K, without spin–orbit coupling. The plasma frequency is Drude's, unscreened. All electrons are taken to have one mean free path λ, which isn't calculated. Correlations that make electrons heavier are left out."], "structure": {"cell": {"a": 3.763, "c": 7.772}, "sites": [["Ba", "1a", 0, 0, 0], ["Ca", "1d", 0, 0, 0.5], ["Rh", "2f", 0.5, 0.5, 0.2862], ["N", "2g", 0, 0.5, 0.2829]], "relaxed_in": "r²SCAN", "starting_structure": "a calculated one from the Open Quantum Materials Database"}, "values": {"plasma_frequency_eV": 4.93, "rms_fermi_velocity_1e5_m_per_s": 6.81, "resistivity_times_mean_free_path_1e-16_ohm_m2": 14.1, "lowest_plasma_frequency_eV": 1.77, "highest_plasma_frequency_eV": 5.9, "resistivity_times_mean_free_path_along_best_axis_1e-16_ohm_m2": 9.95, "resistivity_times_mean_free_path_along_worst_axis_1e-16_ohm_m2": 88.7}, "ground_state": {"method": "r²SCAN", "program": "dft", "energy_above_hull_meV_per_atom": 6, "magnetic_order": "none"}, "notes_on_the_results": {"notes": ["The plasma frequency is 5.90 eV in the ab plane and 1.77 along c, with a root mean square of 4.93. On their own k-mesh, these sums have 0.37 states per eV and atom at the Fermi level.", "The resistivity times λ is 9.95 × 10⁻¹⁶ Ω m² in the ab plane and 88.7 along c, with a harmonic mean of 14.1."]}, "run_times": {"this_property": ["r²SCAN single point with band energies, 3 runs (6 atoms, 384 k-points): from 16 s (bands at 75 k-points) to 31 s (bands at 320 k-points) on 4 vCPUs (AMD EPYC), summing to 66 s.", "BoltzTraP2, band interpolation and Boltzmann transport, 2 runs (6 atoms, 6 bands): 7 s (75 irreducible k-points) and 8 s (192 irreducible k-points) on 4 vCPUs (AMD EPYC).", "Together these used 5.4 vCPU-minutes."]}}